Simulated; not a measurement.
{"formula": "Cu2CdGeTe4", "space_group": "I-42m", "property": "electric field gradients and quadrupole couplings", "method": {"name": "r²SCAN+rVV10", "program": "dft", "known_error": "In our tests on 74 crystals, 83 quadrupole couplings of various elements lay typically 10% from the measured ones, and within 25% four times in five, though small ones can be far off."}, "notes": ["The gradients are for atoms at rest. Vzz is the tensor's principal value of largest size. A coupling is the size of eQVzz/h, for the isotope's tabulated quadrupole moment Q (Stone, IAEA, INDC(NDS)-0833, 2021).", "Spin–orbit coupling is left out, which can move the gradients at and beside Te. In our tests it moved some heavy elements' by next to nothing, and Bi's in Bi₂Se₃ by over half.", "The remaining notes are on the crystal's structure and ground state.", "r²SCAN+rVV10 puts Cu's and Ag's filled d levels too high, so such a compound's gap is typically 0.6 to 1.1 eV too narrow, and can close.", "With spin–orbit coupling a gap in r²SCAN+rVV10 is usually too narrow, so it needn't be nearer the real one than the gap without."], "structure": {"cell": {"a": 6.151, "c": 11.918}, "sites": [["Cu", "4d", 0, 0.5, 0.25], ["Cd", "2a", 0, 0, 0], ["Ge", "2b", 0, 0, 0.5], ["Te", "8i", 0.2359, 0.2359, 0.3622]], "relaxed_in": "r²SCAN+rVV10", "starting_structure": "a calculated one from the Materials Project"}, "values": {"sites": {"Cu": {"Vzz_1e21_V_per_m2": -0.53, "asymmetry": 0.0, "Vzz_axis": "along c", "isotope": "63Cu", "quadrupole_coupling_size_MHz": 2.83, "highest_NQR_line_MHz": 1.41}, "Cd": {"Vzz_1e21_V_per_m2": 1.91, "asymmetry": 0.0}, "Ge": {"Vzz_1e21_V_per_m2": -0.188, "asymmetry": 0.0, "isotope": "73Ge", "quadrupole_coupling_size_MHz": 0.892, "highest_NQR_line_MHz": 0.149}, "Te": {"Vzz_1e21_V_per_m2": 42.4, "asymmetry": 0.3}}}, "ground_state": {"method": "r²SCAN+rVV10", "program": "dft", "energy_above_hull_meV_per_atom": 13, "magnetic_order": "none"}, "notes_on_the_results": {"notes": ["By Löwdin's projections, Cu's d orbitals hold 9.83 electrons, and dxy + dx²−y² − (dxz + dyz)/2 − dz² is −0.03, with z along the axis of Vzz. These counts move charge from anions to cations, so they compare only between sites with like neighbours, and to about 0.03 electron. A positive imbalance makes Vzz more positive, but uneven p orbitals, which aren't counted, often outweigh it."]}, "run_times": {"this_property": ["r²SCAN+rVV10 single point with electric field gradients (8 atoms, 200 k-points): 17 s on 4 vCPUs (AMD EPYC).", "r²SCAN+rVV10 single point (8 atoms, 200 k-points): 21 s on 4 vCPUs (AMD EPYC).", "Together these used 2.5 vCPU-minutes."]}}